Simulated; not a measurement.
{"formula": "Cu3SbSe3", "space_group": "Pnma", "property": "point defect", "of": {"defect": "interstitial Cu"}, "method": {"name": "HSE06 supercell at one k-point, with the atoms held where r²SCAN left them after a search in PBEsol, and corrected for its size", "program": "VASP 6.6.1, with our DFT code for the band gap and the permittivities, and pydefect 0.10.1 for the correction"}, "notes": ["Charges from +3 to −1 were calculated, in a supercell of 56 atoms whose images lie 10.5 Å apart. There, at one mean-value k-point, away from Γ, VASP relaxed twelve defect structures with PBEsol, and then, with r²SCAN, the best at each charge that the defect held. A relaxation stops, often at its first step in the second functional, once it is predicted to gain under 4 meV more in the first or 8 meV in the second, and that gain is counted. One that runs out of steps may have up to 50 meV left. The size correction (after Kumagai and Oba) uses a static permittivity of 12.2 to 18.9 by axis.", "Where Cu has a partly filled d or f shell, its levels are less sure, since its structures and spins come from semilocal functionals, and a hybrid too can misplace such a shell.", "Only its likeliest places were calculated, so a lower one may have been missed. Only the nearest neighbours are listed, so longer bonds may be left out.", "The remaining notes are on the crystal's structure and ground state.", "r²SCAN puts Cu's and Ag's filled d levels too high, so such a compound's gap is typically 0.6 to 1.1 eV too narrow, and can close."], "structure": {"cell": {"a": 8.017, "b": 10.604, "c": 6.829}, "sites": [["Cu", "4c", 0.209, 0.25, 0.0532], ["Cu", "8d", 0.1034, 0.0508, 0.2269], ["Sb", "4c", 0.2472, 0.25, 0.6165], ["Se", "4c", 0.0089, 0.25, 0.3555], ["Se", "8d", 0.1576, 0.0598, 0.8449]], "relaxed_in": "r²SCAN", "starting_structure": "a measured one from the Crystallography Open Database"}, "values": {"host_band_gap_eV": 1.32, "stable_charges": [1, -1], "transition_levels": [{"charges": "+1/-1", "above_valence_band_eV": 1.04, "below_conduction_band_eV": 0.28}]}, "ground_state": {"method": "r²SCAN", "program": "our DFT code", "energy_above_hull_meV_per_atom": 31, "magnetic_order": "none"}, "notes_on_the_results": {"notes": ["VASP then ran HSE06 on three of the defect's structures and on the perfect cell, with the atoms held. Those are the states that were stable in r²SCAN or might become so, with any other spin that lay lowest in PBEsol but that neither of the two could hold, and the hybrid hasn't tested any other charge. The valence-band top is the perfect cell's highest level, moved by r²SCAN's step from its k-point to the true top, and the gap of 1.3 eV is HSE06's by our DFT code. These values leave out spin–orbit coupling, which narrows the ground state's gap by 0.03 eV.", "As the Fermi level rises through the gap, the defect's charge goes from +1 to −1. (+1/−1) lies 1.04 eV above the valence-band top and 0.28 eV below the conduction-band bottom. It takes more than one electron at once (negative U), and there the charge 0 lies 0.25 eV higher by a hydrogen-like estimate.", "Counting from the valence-band top, the study from r²SCAN's energies, in the same gap, has (+1/−1) at 0.95 eV.", "At a charge of +1, it has 3 Se at 2.34 to 2.50 Å and 4 Cu at 2.51 to 2.68 Å, and one Cu atom has moved 1.1 Å off its site. At a charge of −1, it has 2 Se at 2.40 to 2.45 Å, 2 Sb at 2.51 to 2.56 Å and 2 Cu at 2.59 to 2.65 Å, and one Cu atom has moved 1.2 Å away from it."], "on_the_method": {"known_error": "This sort of defect wasn't checked systematically, but donors' levels deeper than 0.1 eV were 0.3 eV from measured ones on average, and anion vacancies' 0.5 eV."}}, "run_times": {"this_property": ["Our DFT code, HSE06 single point with band energies (28 atoms, 36 k-points, bands at 4 k-points): 9.9 min on 32 vCPUs (AMD EPYC).", "Our DFT code, r²SCAN single point with band energies (28 atoms, 54 k-points, bands at 4 k-points): 16 s on 16 vCPUs (AMD EPYC).", "Our DFT code, r²SCAN DFPT Γ-point phonons, permittivity and Born charges with their ground state (28 atoms, 54 k-points, further k-points of its own for the field's response): 7.7 min on 16 vCPUs (AMD EPYC).", "pydefect, finite-size charge corrections, 13 runs: 2 to 4 s each on 4 vCPUs (Intel Xeon), summing to 30 s.", "Its runs, timed or not, include those on the perfect crystal, and the semilocal search for the defect's structures."]}}